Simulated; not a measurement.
{"formula": "YbAs", "space_group": "Fm-3m", "property": "relaxed structure and ground state", "method": {"name": "r²SCAN0", "program": "dft", "in_general": "The crystal is relaxed with density functional theory in a plane-wave PAW code, using r²SCAN0, a hybrid of r²SCAN with a quarter of exact exchange, with spin. DFT starts from a learned potential's guess (PET-MAD or PET-OMat) where that lies near the starting structure, and from the starting structure too where the guess goes far. A few collinear magnetic orders are tried wherever a moment survives, and the relaxation keeps the starting symmetry unless such an order lowers it. All this is at 0 K, for perfectly ordered crystals, without zero-point energy, spin–orbit coupling, a Hubbard U or long-range dispersion forces. Here r²SCAN relaxes each crystal first and searches its magnetic orders. r²SCAN0 then relaxes it again on a coarser k-mesh, and its energy is corrected to the usual mesh by the change that r²SCAN shows between the two. In HSE06, where we tested it, that leaves an error of about 2 meV per atom in an insulator, and up to 20 in a metal. Where both functionals give a crystal no moments and a gap of over 0.15 eV, and r²SCAN shows that the coarser mesh displaces its structure, that is corrected in the same way."}, "notes": ["Yb's 4f electrons are in the valence. Functionals often place such levels poorly, and we haven't tested r²SCAN0 on them.", "r²SCAN0 began from r²SCAN's result, and ran on a coarser k-mesh. Its energy is corrected to the usual mesh by the change that r²SCAN shows between the two, which in a metal leaves it uncertain by 5 to 20 meV per atom."], "caution": "Some of these results are doubtful; see the notes after them.", "structure": {"cell": {"a": 5.836}, "sites": [["Yb", "4a", 0, 0, 0], ["As", "4b", 0.5, 0.5, 0.5]], "relaxed_in": "r²SCAN0", "starting_structure": "a measured one from the Crystallography Open Database", "before_relaxation": {"space_group": "Fm-3m", "cell": {"a": 5.698}, "sites": [["Yb", "4a", 0, 0, 0], ["As", "4b", 0.5, 0.5, 0.5]]}}, "values": {"volume_Å3_per_atom": 24.85, "density_g_per_cm3": 8.29, "formation_energy_eV_per_atom": -1.066, "band_gap_eV": 0.0, "magnetic_order": "antiferromagnetic", "net_spin_moment_μB_per_formula_unit": 0.0, "largest_atomic_spin_moment_μB": 0.45}, "measured": ["Measured at an unlisted temperature: a = 5.698 Å (Wyckoff, Crystal Structures, volume 1, 1963; COD 9008770). The relaxed volume is 7.4% larger."], "notes_on_the_results": {"notes": ["Relaxed YbAs: space group Fm-3m, 2 atoms in the primitive cell, 24.85 Å³ per atom, 8.29 g/cm³", "Neighbours: Yb has 6 As at 2.92 Å [YbAs₆ octahedron]. As has 6 Yb at 2.92 Å.", "Formation energy: −1.066 eV per atom, from fcc Yb (space group Fm-3m) and grey As (space group R-3m).", "Magnetism: antiferromagnetic, with no net moment. Spins are opposed in 2/3 of the Yb–Yb pairs at 4.13 Å and in none at 5.84 Å. The spins form alternating (100) layers, 2.9 Å apart. The moments within atomic spheres, whose radii are about 0.4 of each atom's shortest bond and so grow with it, are Yb ±0.45, As ±0.10 μB. r²SCAN searched the magnetic orders from four collinear starts, and its best with opposed spins was then relaxed in r²SCAN0, as were parallel spins. In r²SCAN0 it lies 33 meV per Yb below them, give or take 40 on these k-meshes, which is too little to rank them. In r²SCAN itself, the best order with opposed spins lies 21 meV per Yb below parallel spins.", "r²SCAN had relaxed the crystal to 24.09 Å³ per atom.", "Band gap (r²SCAN0): none, so it is a metal. The run keeps the crystal's symmetry, so it would miss a gap that needs orbitals or charges to order."]}, "run_times": {"this_calculation": ["r²SCAN single point, 9 runs: from 2 s (2 atoms, 10×10×10 k-mesh, light settings) to 2.5 min (4 atoms, 2,048 k-points, spin-polarised) on 4 vCPUs (AMD EPYC), summing to 4.9 min.", "r²SCAN relaxation, 2 runs (2 atoms, spin-polarised): 41 s (12×12×12 k-mesh, 7 steps) and 51 s (16×16×16 k-mesh, 4 steps) on 4 vCPUs (AMD EPYC).", "r²SCAN relaxation (4 atoms, 2,048 k-points, spin-polarised, 4 steps): 90 s on 16 vCPUs (AMD EPYC).", "r²SCAN0 single point, with its SCF unconverged (4 atoms, 512 k-points, spin-polarised): 49 s on 16 vCPUs (AMD EPYC).", "r²SCAN0 single point, 2 runs (spin-polarised): 2.6 min (2 atoms, 1,024 k-points) and 22 min (4 atoms, 512 k-points) on 16 vCPUs (AMD EPYC).", "r²SCAN0 relaxation, with its SCF unconverged (4 atoms, 512 k-points, spin-polarised): 51 s on 16 vCPUs (AMD EPYC).", "r²SCAN0 relaxation, 2 runs (spin-polarised, 5 steps): 4.1 min (2 atoms, 1,024 k-points) and 28 min (4 atoms, 512 k-points) on 16 vCPUs (AMD EPYC).", "Together these used 16 vCPU-hours."]}}